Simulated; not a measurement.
{"formula": "PuTc2Ge2C", "space_group": "P4/mmm", "property": "plasma frequency and Fermi velocity", "method": {"name": "r²SCAN", "program": "The DFT code and BoltzTraP2 26.3.1", "known_error": "In our tests on 28 metals, its plasma frequencies missed the measured ones by 13% in the median and were mostly too high, most of all in the magnets Fe and FeSn, at 1.7 and 2.6 times the measured."}, "notes": ["BoltzTraP2 interpolated the bands from 205 irreducible k-points. The sums over the Fermi surface are at 300 K, without spin–orbit coupling. The plasma frequency is Drude's, unscreened. All electrons are taken to have one mean free path λ, which isn't calculated. Correlations that make electrons heavier are left out.", "In reality an actinide's 5f bands are much changed by spin–orbit coupling and by correlation, which are left out, so these figures are only a rough guide wherever those bands reach the Fermi level.", "These are the figures of the magnetic order that is given, and can change much with that order.", "The remaining notes are on the crystal's structure and ground state.", "A partly filled 5f shell has several states in r²SCAN, and a calculation can end in one that is up to 0.1 eV per atom above the lowest, with another gap and another ranking of the magnetic orders. In our tests, r²SCAN's volumes for metals with moments on plutonium ran from 6% too small to 10% too large.", "The ground state's moments on plutonium are the spins alone, without the orbital moments that spin–orbit coupling brings. The real moments on plutonium, and their order, may be quite different, and in many such metals they vanish.", "DFT can miss strong correlation in the 5f bands of plutonium, so the real states at the Fermi level may be quite different.", "r²SCAN can give a metal moments that are too large, or that the real one lacks, and can choose the wrong order."], "caution": "The crystal's structure or ground state is in some doubt; see the notes after the results.", "values": {"plasma_frequency_eV": 2.73, "rms_fermi_velocity_1e5_m_per_s": 2.0, "resistivity_times_mean_free_path_1e-16_ohm_m2": 19.4, "lowest_plasma_frequency_eV": 2.36, "highest_plasma_frequency_eV": 3.35, "resistivity_times_mean_free_path_along_best_axis_1e-16_ohm_m2": 13.2, "resistivity_times_mean_free_path_along_worst_axis_1e-16_ohm_m2": 25.3, "spin_polarisation_of_current_percent": -34}, "structure": {"cell": {"a": 4.154, "c": 5.439}, "sites": [["Pu", "1a", 0, 0, 0], ["Tc", "2e", 0, 0.5, 0.5], ["Ge", "2h", 0.5, 0.5, 0.2217], ["C", "1b", 0, 0, 0.5]], "relaxed_in": "r²SCAN", "starting_structure": "a calculated one from the Alexandria database"}, "ground_state": {"method": "r²SCAN", "program": "dft", "energy_above_hull_meV_per_atom": 8, "magnetic_order": "ferromagnetic", "kind_of_order_is_decided_in_this_method": false}, "notes_on_the_results": {"notes": ["The plasma frequency is 2.36 eV in the ab plane and 3.35 along c, with a root mean square of 2.73.", "The resistivity times λ is 25.3 × 10⁻¹⁶ Ω m² in the ab plane and 13.2 along c, with a harmonic mean of 19.4.", "The mean plasma frequency is 1.57 eV for the majority spin and 2.23 eV for the minority spin, which add in squares. In these sums the two spins have 0.97 and 0.15 states per eV and atom, with root-mean-square velocities of 1.23 and 4.48 × 10⁵ m/s. With one relaxation time, the current's spin polarisation is 34%, in favour of the minority spin.", "The remaining notes are on the crystal's structure and ground state.", "The magnetic order is undecided, since the lowest states are too close to rank with confidence.", "Spin–orbit coupling takes the ground state's density of states at the Fermi level from 1.06 to 0.85 per eV per atom. So large a change may come from a sharp peak, and is then unreliable."]}, "run_times": {"this_property": ["r²SCAN single point with band energies (6 atoms, 864 k-points, bands at 90 k-points, spin-polarised): 75 s on 4 vCPUs (Intel Xeon).", "r²SCAN single point with band energies, 2 runs (6 atoms, 864 k-points, spin-polarised): 35 s (bands at 205 k-points) and 42 s (bands at 320 k-points) on 16 vCPUs (Intel Xeon).", "BoltzTraP2, band interpolation and Boltzmann transport, 2 runs (6 atoms, 9 bands): 6 s (90 irreducible k-points) and 6 s (205 irreducible k-points) on 4 vCPUs (AMD EPYC).", "Together these used 26 vCPU-minutes."]}}